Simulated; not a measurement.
{"series": "A molecule parts over two of the surface's atoms (the etchant: HX; the proton's relay: none; the surface: Ru(0001), with a quarter layer of O in hcp hollows (2×2); the earlier steps: 1 × HX on one O; the atoms to which its halves are drawn: Ru and OH)", "what_changes": "the halogen X", "about": "These values are gathered from the members' own records, and the series may have further members that aren't given here. A pair of members is compared in the methods that have both. The methods disagree on it if two put it in opposite orders, each by more than any stated margin, and it's otherwise too close to tell if one is within that margin. Signs are counted likewise. A percentage is null where the mean size is within the margin. Agreement between methods doesn't show that they're right.", "quantities": [{"quantity": "the adsorption energy, in eV"}, {"quantity": "the reaction energy, in eV", "methods_and_checks": ["Plane-wave PAW DFT on slabs in the DFT code, with no zero-point terms. A learned potential proposed the structures, r²SCAN+rVV10 converged them, and any other method is a single point on those. This sort of step hasn't been checked against measurements. Where 17 saddles from the same search were set against experiments, mostly for small molecules on silicon and metals, r²SCAN+rVV10's energy from the gas was off by 0.38 eV on average (70% of their mean size), and too low in 16. In a related check of 14 measured bonds of H, O, Cl and I atoms to metals, r²SCAN+rVV10 overbound by a mean 12% (28% in the four with a halogen), where RPBE erred by 5%. RPBE has no dispersion term, so can put a state that dispersion binds, as it does a large adsorbed molecule, far too high. The methods' agreement is therefore also counted without it."], "agreement": {"margin": 0.03, "all methods but RPBE": {"on_each_pair's_order": {"agree": 3, "disagree": 0}}, "all methods": {"on_each_pair's_order": {"agree": 3, "disagree": 0}}, "rev-vdW-DF2 against r²SCAN+rVV10": {"on_each_pair's_order": {"agree": 3, "disagree": 0}, "mean_difference": 0.04, "mean_absolute_difference_as_percent_of_the_mean_size": 4.6}, "RPBE against r²SCAN+rVV10": {"on_each_pair's_order": {"agree": 3, "disagree": 0}, "mean_difference": 0.0167, "mean_absolute_difference_as_percent_of_the_mean_size": 15.5}}}]}